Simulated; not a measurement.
{"formula": "Y5MgIn4", "space_group": "P4/mmm", "property": "relaxed structure and formation energy", "method": {"name": "r²SCAN", "program": "dft", "known_error": "On alloys and other crystals with few anions or none in our tests, it missed measured formation enthalpies by 0.05 eV per atom and volumes by 1.5% on average. Its competing phases and elements may have used any of our builds. Put on one zero, their energies agreed within 0.13 meV per atom in nine of ten, but about one magnetic run in fifty ended in another state."}, "notes": ["A learned potential took the relaxation's first steps, and DFT finished it. No distortion of lower symmetry was looked for, except any that an order of spins or orbitals brings, so the crystal may be unstable against one.", "The hull is built from a list of measured and predicted phases of these elements, in the same method. Most of those were relaxed by a learned potential and then loosely by DFT, which in a few left the potential's cell as it was.", "In our tests the cohesive energies of 22 transition metals missed by 0.4 eV per atom on average, and a compound carries its elements' errors in proportion.", "The states at the Fermi level are averaged over about 0.1 eV.", "A label such as Y1 counts that element's sites, in the structure's order.", "The formation energy is relative to hcp Y (ferromagnetic in r²SCAN, unlike the real metal; the moments lower that metal by about 40 meV per Y atom), hcp Mg and tetragonal In.", "Our list of phases has no other structure of this formula, so none was compared."], "values": {"formation_energy_eV_per_atom": -0.522, "energy_above_hull_meV_per_atom": 55, "cohesive_energy_eV_per_atom": 3.71, "band_gap_eV": 0.0, "states_at_fermi_level_per_eV_per_atom": 0.53, "unenhanced_sommerfeld_coefficient_mJ_per_K2_per_mol_of_atoms": 1.25, "density_g_per_cm3": 5.8, "volume_Å3_per_atom": 26.58, "magnetic_order": "none", "dimensions_of_bonding": 3, "is_polar": false, "nearest_neighbours_Å": {"Y–In": 3.23, "Y–Mg": 3.26}, "neighbours": {"Y1": "8 In at 3.26 Å and 6 Y (2 at 3.73 and 4 at 3.77 Å)", "Y2": "8 In (4 at 3.25 and 4 at 3.29 Å) and 6 Y (1 at 3.73, 1 at 3.75 and 4 at 3.77 Å)", "Y3": "4 In at 3.23 Å, 4 Mg at 3.26 Å and 6 Y (2 at 3.75 and 4 at 3.77 Å)", "Mg": "8 Y at 3.26 Å and 2 In at 3.70 Å", "In1": "8 Y (4 at 3.25 and 4 at 3.26 Å)", "In2": "8 Y (4 at 3.23 and 4 at 3.29 Å) and 1 Mg at 3.70 Å"}, "shortest_distances_of_other_pairs_Å": {"In–In": 3.74, "Mg–Mg": 3.77}, "lowest_mixture_of_other_formulas": [{"formula": "Y3In2", "space_group": "I4/mcm", "share_of_atoms": 0.5, "formation_energy_eV_per_atom": -0.592, "structure_is_by_analogy": true}, {"formula": "YMgIn", "space_group": "P-62m", "share_of_atoms": 0.3, "formation_energy_eV_per_atom": -0.524, "structure_is_from": "the Materials Project"}, {"formula": "YIn", "space_group": "Cmcm", "share_of_atoms": 0.2, "formation_energy_eV_per_atom": -0.621, "structure_is_by_analogy": true}], "energy_above_that_mixture_meV_per_atom": 55}, "structure": {"cell": {"a": 3.769, "c": 18.713}, "sites": [["Y", "1a", 0, 0, 0], ["Y", "2g", 0, 0, 0.1996], ["Y", "2g", 0, 0, 0.3999], ["Mg", "1d", 0.5, 0.5, 0.5], ["In", "2h", 0.5, 0.5, 0.0999], ["In", "2h", 0.5, 0.5, 0.3025]], "relaxed_in": "r²SCAN", "before_relaxation": {"source": "a calculated one from the Alexandria database", "space_group": "P4/mmm", "cell": {"a": 3.771, "c": 18.81}, "sites": [["Y", "1a", 0, 0, 0], ["Y", "2g", 0, 0, 0.2008], ["Y", "2g", 0, 0, 0.4014], ["Mg", "1d", 0.5, 0.5, 0.5], ["In", "2h", 0.5, 0.5, 0.1004], ["In", "2h", 0.5, 0.5, 0.3035]]}}, "notes_on_the_results": {"notes": ["The YIn in the mixture lies 17 meV per atom below a measured form, which is in space group Pm-3m (COD 1539397).", "The relaxed crystal is itself among the listed phases, one from Alexandria.", "No lower state came from starting with parallel or opposed spins."]}, "run_times": {"relaxation_and_ground_state": ["The learned potential PET-MAD, first guess at the structure, which DFT may not use (10 atoms): 10 s on 4 vCPUs (Intel Xeon).", "r²SCAN single point, 11 runs (10 atoms): from 7 s (128 k-points, light settings) to 27 s (128 k-points, spin-polarised, light settings) on 4 vCPUs, summing to 3.4 min.", "r²SCAN single point, 2 runs (20 atoms, spin-polarised, light settings): 9 s (64 k-points) and 10 s (81 k-points) on 16 vCPUs (AMD EPYC).", "r²SCAN relaxation (10 atoms, 144 k-points, 4 steps): 8 s on 16 vCPUs (Intel Xeon).", "r²SCAN single point with band energies (10 atoms, 256 k-points, bands at 100 k-points): 9 s on 16 vCPUs (AMD EPYC).", "Together these used 24 vCPU-minutes."]}}